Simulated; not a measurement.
{"formula": "Cm2GeMoO8", "space_group": "I-4", "property": "relaxed structure and formation energy", "method": {"name": "r²SCAN", "program": "dft", "known_error": "On compounds of Pa to Cm in our tests, with or without rVV10, it missed over 50 measured formation enthalpies by 0.07 to 0.08 eV per atom and 147 volumes by 2.2% on average."}, "notes": ["DFT took every step of the relaxation. No distortion of lower symmetry was looked for, except any that an order of spins or orbitals brings, so the crystal may be unstable against one.", "The values with spin–orbit coupling rest on a further run, with no atom moved and the spins started along c. All the others leave it out. With Pa to Cm we haven't tested the coupling's effect on the formation energy against measurement, and it can differ much between functionals and between programs.", "The hull is built from a list of measured and predicted phases of these elements, in the same method. Most of those were relaxed by a learned potential and then loosely by DFT, which in a few left the potential's cell as it was.", "In our tests the cohesive energies of 22 transition metals missed by 0.4 eV per atom on average, and a compound carries its elements' errors in proportion.", "In our tests the cohesive energies of Th to Cm missed by up to 1 eV per atom.", "The density takes Cm's mass number as 247.", "A label such as Cm1 counts that element's sites, in the structure's order.", "Our list of phases has no other structure of this formula, so none was compared.", "Nearly all the compounds of Cm from which the hull is built are copies of like elements' compounds, so a missing competing phase is likelier than usual.", "Curium has no stable isotope, so this crystal is radioactive.", "The gap in r²SCAN is typically 20 to 30% too narrow, by our tests.", "With spin–orbit coupling a gap in r²SCAN is usually too narrow, so it needn't be nearer the real one than the gap without.", "r²SCAN can choose the wrong magnetic order, or give one to a crystal that really has none."], "structure": {"cell": {"a": 5.199, "c": 11.376}, "sites": [["Cm", "2a", 0, 0, 0], ["Cm", "2c", 0, 0.5, 0.25], ["Ge", "2b", 0, 0, 0.5], ["Mo", "2d", 0, 0.5, 0.75], ["O", "8g", 0.1479, 0.2466, 0.8305], ["O", "8g", 0.1591, 0.7609, 0.4148]], "relaxed_in": "r²SCAN", "before_relaxation": {"source": "a guess, made by putting other elements into another crystal's structure, with its cell estimated from like compounds, by learned potentials and a fit to DFT's volumes", "space_group": "I-4", "cell": {"a": 5.228, "c": 11.39}, "sites": [["Cm", "2a", 0, 0, 0], ["Cm", "2c", 0, 0.5, 0.25], ["Ge", "2b", 0, 0, 0.5], ["Mo", "2d", 0, 0.5, 0.75], ["O", "8g", 0.1507, 0.2465, 0.8303], ["O", "8g", 0.1603, 0.7631, 0.4153]]}}, "values": {"formation_energy_eV_per_atom": -2.772, "energy_above_hull_meV_per_atom": 0, "cohesive_energy_eV_per_atom": 6.09, "band_gap_eV": 2.39, "gap_is_direct": false, "least_direct_gap_eV": 2.42, "density_g_per_cm3": 8.54, "volume_Å3_per_atom": 12.81, "magnetic_order": "ferrimagnetic", "kind_of_order_is_decided_in_this_method": true, "net_moment_μB_per_formula_unit": 0.0, "formation_energy_with_spin_orbit_eV_per_atom": -2.759, "band_gap_with_spin_orbit_eV": 1.81, "dimensions_of_bonding": 3, "is_polar": false, "nearest_neighbours_Å": {"Ge–O": 1.78, "Mo–O": 1.78, "Cm–O": 2.42}, "neighbours": {"Cm1": "8 O (4 at 2.43 and 4 at 2.44 Å) [CmO₈ triangular dodecahedron]", "Cm2": "8 O (4 at 2.42 and 4 at 2.46 Å) [CmO₈ triangular dodecahedron]", "Ge": "4 O at 1.78 Å [GeO₄ tetrahedron, angles 107 to 114°]", "Mo": "4 O at 1.78 Å [MoO₄ tetrahedron, angles 105 to 118°]", "O1": "1 Mo at 1.78 Å and 2 Cm at 2.42 and 2.44 Å", "O2": "1 Ge at 1.78 Å and 2 Cm at 2.43 and 2.46 Å"}, "shortest_distances_of_other_pairs_Å": {"Cm–Ge": 3.68, "Cm–Mo": 3.68, "Cm–Cm": 3.85, "Ge–Mo": 3.85}, "lowest_mixture_of_other_formulas": [{"formula": "Cm2Ge2O7", "space_group": "P-1", "share_of_atoms": 0.458, "formation_energy_eV_per_atom": -2.683, "structure_is_by_analogy": true}, {"formula": "Cm2Mo3O12", "space_group": "C2/c", "share_of_atoms": 0.354, "formation_energy_eV_per_atom": -2.65, "structure_is_by_analogy": true}, {"formula": "Cm2MoO6", "space_group": "I4_1/acd", "share_of_atoms": 0.188, "formation_energy_eV_per_atom": -3.037, "structure_is_by_analogy": true}], "energy_above_that_mixture_meV_per_atom": -35}, "notes_on_the_results": {"notes": ["Through its 8 O, each Cm shares edges with 4 Cm, and corners with 4 Ge and 4 Mo. Through its 4 O, Ge shares corners with 8 Cm. Through its 4 O, Mo shares corners with 8 Cm.", "The formation energy is relative to antiferromagnetic distorted double hcp Cm, diamond Ge, bcc Mo and O₂ molecules.", "The relaxed crystal is itself among the listed phases, one built by analogy with a form of Gd₂GeMoO₈.", "Its opposed Cm moments are equal, as in an antiferromagnet, and it counts as ferrimagnetic only because no symmetry relates their sites.", "The band gap is indirect, from a point near k = (0.33, 0.28, 1) to the zone-boundary point k = (0.5, 0.5, 0). Both edges of the gap belong to the spin of the negative moments. The least direct gap within one spin lies at the zone-boundary point k = (0.5, 0.5, 0). Here k is in the reciprocal axes of the conventional cell."]}, "run_times": {"relaxation_and_ground_state": ["r²SCAN single point, 8 runs (spin-polarised): from 20 s (12 atoms, 36 k-points, light settings) to 2.5 min (12 atoms, 256 k-points) on 4 vCPUs (Intel Xeon), summing to 9.0 min.", "r²SCAN single point, 5 runs (spin-polarised): from 21 s (24 atoms, 32 k-points, light settings) to 2.7 min (24 atoms, 128 k-points) on 16 vCPUs (Intel Xeon), summing to 4.5 min.", "r²SCAN relaxation (12 atoms, 75 k-points, spin-polarised, 7 steps): 39 s on 16 vCPUs (AMD EPYC).", "r²SCAN single point with band energies, 3 runs (12 atoms, 256 k-points, spin-polarised): from 31 s (bands at 15 k-points) to 50 s (bands at 30 k-points) on 16 vCPUs (Intel Xeon), summing to 2.2 min.", "r²SCAN single point with band energies (12 atoms, 36 k-points, bands at 13 k-points, spin-polarised): 57 s on 4 vCPUs (Intel Xeon).", "r²SCAN+SOC single point with band energies, 2 runs (12 atoms, 36 k-points): 46 s (bands at 13 k-points) and 3.9 min (with a search for the band edges over many further k-points) on 16 vCPUs (Intel Xeon).", "Together these used 3.8 vCPU-hours."]}}